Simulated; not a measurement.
{"formula": "MgCd2O3", "space_group": "Cmc2_1", "property": "phonon spectrum", "method": {"name": "harmonic phonons by finite displacements in r²SCAN", "program": "The DFT code for the forces and phonopy 4.13 for the dynamical matrices, with our own scripts for the force constants, their interpolation and the sums", "known_error": "In our tests of r²SCAN on insulators without moments, the highest optical frequency at Γ, without any longitudinal shift, was typically 1.3% from the measured one (91 crystals) and the entropy at 298 K 1.2% (62), with nine in ten within about 6 and 4%, but one soft polar mode was 30% too low. Those tests had phonopy's usual interpolation, and not this one, which hasn't been tested against measurement. It's least sure for the softest sound waves, which it can make too stiff or too soft, and so for the displacements, above all in layers, chains or molecules."}, "notes": ["The force constants are from frozen waves at 6 distinct wavevectors, on a superlattice that is at least 10 Å across.", "The LO–TO splitting is from Born charges and ε∞ found by perturbation theory with r²SCAN.", "The optical frequencies at Γ are without the shift of the longitudinal modes.", "The sums over the modes are given whether or not the crystal survives to each temperature, and leave out anharmonicity and thermal expansion.", "An instability between the calculated wavevectors could be missed, as could a weak one to a uniform strain.", "The Debye temperature is that of a Debye spectrum with the same mean frequency, and can lie far from the usual one, which rests on the sound waves.", "Wavevectors q are in the reciprocal axes of the conventional cell.", "The remaining notes are on the crystal's structure and ground state.", "The gap of an oxide of Zn, Cd, In or tetravalent Sn in r²SCAN is often half the real one."], "values": {"has_imaginary_modes": false, "highest_frequency_cm-1": 601, "optical_frequencies_at_gamma_cm-1": [72, 75, 97, 98, 108, 118, 132, 134, 142, 195, 241, 258, 270, 298, 334, 335, 353, 358, 394, 401, 416, 422, 423, 448, 450, 464, 492, 519, 522, 528, 531, 543, 549], "highest_longitudinal_frequency_at_gamma_cm-1": 601, "frequencies_at_zone_boundary_cm-1": {"q = (0, 0, 1/2)": [43, 43, 56, 56, 63, 63, 83, 83, 133, 133, 137, 137, 208, 208, 274, 274, 308, 308, 336, 336, 404, 404, 414, 414, 418, 418, 457, 457, 500, 500, 524, 524, 526, 526, 571, 571], "q = (1, 0, 0)": [47, 62, 71, 73, 77, 91, 93, 106, 114, 128, 136, 137, 201, 247, 249, 270, 313, 317, 319, 371, 374, 389, 399, 403, 412, 439, 453, 460, 481, 501, 509, 527, 547, 549, 554, 588], "q = (1/2, 1/2, 0)": [54, 63, 65, 69, 73, 97, 100, 103, 116, 126, 132, 136, 208, 230, 272, 272, 298, 304, 333, 369, 385, 387, 392, 397, 432, 433, 449, 463, 466, 507, 521, 527, 535, 549, 563, 583], "q = (1/2, 1/2, 1/2)": [61, 61, 66, 66, 78, 78, 90, 90, 111, 111, 133, 133, 214, 214, 280, 280, 310, 310, 353, 353, 366, 366, 390, 390, 435, 435, 460, 460, 500, 500, 528, 528, 550, 550, 563, 563], "q = (1, 0, 1/2)": [64, 64, 65, 65, 76, 76, 97, 97, 106, 106, 132, 132, 221, 221, 270, 270, 312, 312, 355, 355, 368, 368, 390, 390, 446, 446, 447, 447, 500, 500, 530, 530, 549, 549, 564, 564]}, "dispersion_cm-1": {"(ζ, 0, 0)": {"ζ = 0": [0, 0, 0, 72, 75, 97, 98, 108, 118, 132, 134, 143, 195, 241, 270, 274, 298, 334, 335, 353, 362, 394, 401, 416, 422, 448, 448, 464, 478, 492, 519, 522, 531, 543, 549, 600], "ζ = 1/2*": [34, 37, 77, 84, 86, 88, 91, 94, 120, 121, 134, 135, 198, 243, 263, 271, 306, 324, 325, 368, 372, 385, 403, 409, 414, 445, 450, 466, 477, 497, 513, 525, 542, 545, 549, 595], "ζ = 1": [47, 62, 71, 73, 77, 91, 93, 106, 114, 128, 136, 137, 201, 247, 249, 270, 313, 317, 319, 371, 374, 389, 399, 403, 412, 439, 453, 460, 481, 501, 509, 527, 547, 549, 554, 588]}, "(0, ζ, 0)": {"ζ = 0": [0, 0, 0, 72, 75, 97, 98, 108, 118, 132, 134, 142, 195, 248, 258, 270, 298, 335, 338, 353, 358, 401, 416, 422, 423, 445, 448, 450, 464, 515, 520, 522, 528, 531, 549, 601], "ζ = 1/2*": [48, 54, 60, 75, 75, 93, 100, 105, 107, 129, 134, 141, 208, 234, 268, 272, 298, 305, 330, 373, 380, 387, 396, 399, 433, 439, 439, 464, 465, 512, 516, 525, 549, 549, 553, 583], "ζ = 1": [47, 62, 71, 73, 77, 91, 93, 106, 114, 128, 136, 137, 201, 247, 249, 270, 313, 317, 319, 371, 374, 389, 399, 403, 412, 439, 453, 460, 481, 501, 509, 527, 547, 549, 554, 588]}, "(0, 0, ζ)": {"ζ = 0": [0, 0, 0, 72, 75, 97, 98, 108, 118, 132, 135, 142, 209, 241, 258, 270, 299, 334, 353, 358, 394, 401, 404, 416, 423, 431, 448, 450, 490, 492, 519, 522, 528, 535, 543, 588], "ζ = 1/4*": [32, 33, 64, 67, 75, 75, 82, 101, 125, 125, 126, 143, 200, 236, 265, 274, 304, 319, 344, 347, 399, 404, 405, 414, 421, 427, 453, 454, 494, 500, 520, 523, 527, 532, 552, 584], "ζ = 1/2": [43, 43, 56, 56, 63, 63, 83, 83, 133, 133, 137, 137, 208, 208, 274, 274, 308, 308, 336, 336, 404, 404, 414, 414, 418, 418, 457, 457, 500, 500, 524, 524, 526, 526, 571, 571]}}, "density_of_states": {"bin_width_cm-1": 40, "percent_of_modes": [1, 13, 12, 7, 1, 4, 6, 5, 5, 10, 6, 8, 6, 12, 4]}, "mean_frequency_cm-1": 305, "mean_frequency_by_element_cm-1": {"Mg": 355, "Cd": 121, "O": 411}, "debye_temperature_of_the_mean_frequency_K": 585, "widest_gap_cm-1": 44, "branch_groups": [{"branches": 12, "range_cm-1": [0, 151], "kinetic_energy_percent": {"Cd": 87}}, {"branches": 4, "range_cm-1": [195, 281], "kinetic_energy_percent": {"Mg": 51, "O": 31, "Cd": 18}}, {"branches": 20, "range_cm-1": [297, 601], "kinetic_energy_percent": {"O": 78, "Mg": 17}}], "zero_point_energy_meV_per_atom": 56.7, "vibrational_free_energy_meV_per_atom": {"50 K": 56, "100 K": 53, "200 K": 40, "298 K": 19, "600 K": -83, "1000 K": -275}, "vibrational_entropy_J_per_K_mol_atoms": {"50 K": 3.0, "100 K": 8.0, "200 K": 16.9, "298 K": 24.2, "600 K": 39.7, "1000 K": 52.0}, "isochoric_heat_capacity_J_per_K_mol_atoms": {"50 K": 5.1, "100 K": 9.5, "200 K": 16.5, "298 K": 20.2, "600 K": 23.6, "1000 K": 24.4}, "isochoric_specific_heat_at_298_K_J_per_g_K": 0.407, "mean_on_site_force_constant_N_per_m": {"Mg": 211, "Cd": 147, "O": 173}, "rms_displacement_along_one_axis_at_298_K_Å": {"Mg": 0.09, "Cd": 0.105, "O": 0.1}, "rms_displacement_along_one_axis_at_0_K_Å": {"Mg": 0.051, "Cd": 0.041, "O": 0.058}, "rms_displacement_by_axis_at_298_K_Å": {"Mg": {"a": 0.089, "b": 0.086, "c": 0.093}, "Cd": {"a": 0.099, "b": 0.1, "c": 0.115}, "O": {"a": 0.096, "b": 0.096, "c": 0.109}}}, "structure": {"cell": {"a": 10.557, "b": 6.084, "c": 5.445}, "sites": [["Mg", "4a", 0, 0.1609, 0], ["Cd", "8b", 0.1628, 0.3277, 0.4904], ["O", "4a", 0, 0.1365, 0.3602], ["O", "8b", 0.1534, 0.3209, 0.9004]], "relaxed_in": "r²SCAN", "starting_structure": "a calculated one from the Alexandria database"}, "ground_state": {"method": "r²SCAN", "program": "dft", "energy_above_hull_meV_per_atom": 85, "magnetic_order": "none"}, "notes_on_the_results": {"notes": ["For the interpolation, each force constant, apart from the dipoles' part, which is summed by Ewald's method, is shared among its pair's periodic images, with weights that fall as the seventh power of their distance, and the shares are then adjusted to meet Born and Huang's conditions of rotational invariance and zero stress. That leaves the modes at the superlattice's own wavevectors as they were calculated.", "The zone's boundary is listed only where a wave doubles the cell. The softest mode there has 89% of its kinetic energy on Cd and 11% on O. Cd moves furthest.", "The dispersion's lines are in the reciprocal axes of the conventional cell, and run from Γ up to the wave that doubles the primitive cell. A point with * is interpolated, which is least sure for the lowest branches, and can make a real mode imaginary, or an imaginary one real. At ζ = 0 the longitudinal modes have their shift for that direction."]}, "run_times": {"this_property": ["r²SCAN single point, 21 runs (12 atoms, 128 k-points): 22 to 28 s each on 4 vCPUs (AMD EPYC), summing to 9.1 min.", "r²SCAN single point, 66 runs (24 atoms, 64 k-points): 11 to 26 s each on 16 vCPUs (AMD EPYC), summing to 20 min.", "r²SCAN DFPT permittivity and Born charges with their ground state (12 atoms, 120 k-points, further k-points of its own for the field's response): 62 s on 16 vCPUs (AMD EPYC).", "phonopy, phonon spectrum and thermal properties from given force constants (12 atoms): 7 s on 4 vCPUs (Intel Xeon).", "phonopy, phonon spectrum and thermal properties from given force constants (12 atoms): 21 s on 1 vCPU (Intel Xeon).", "phonopy, phonon density of states from given force constants (12 atoms): 8 s on 1 vCPU (Intel Xeon).", "phonopy, phonon dispersion from given force constants (12 atoms): 1 s on 1 vCPU (Intel Xeon).", "Together these used 6.1 vCPU-hours."]}}